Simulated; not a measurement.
{"formula": "La3RuAl", "space_group": "P-1", "property": "electric field gradients and quadrupole couplings", "method": {"name": "r²SCAN", "program": "dft", "known_error": "In our tests on 74 crystals, 83 quadrupole couplings of various elements lay typically 10% from the measured ones, and within 25% four times in five, though small ones can be far off."}, "notes": ["The gradients are for atoms at rest. Vzz is the tensor's principal value of largest size. A coupling is the size of eQVzz/h, for the isotope's tabulated quadrupole moment Q (Stone, IAEA, INDC(NDS)-0833, 2021). A site's number counts its element's sites in the structure's order.", "At La1, La2, La3 and Ru, a coarser mesh of k-points may change the gradient by up to a quarter, or by 0.04 × 10²¹ V/m² where it is small.", "The remaining notes are on the crystal's structure and ground state.", "The crystal's structure is within 0.1 Å of space group C2/m."], "values": {"sites": {"La1": {"Vzz_1e21_V_per_m2": 14.1, "asymmetry": 0.34, "isotope": "139La", "quadrupole_coupling_size_MHz": 70.4, "highest_NQR_line_MHz": 14.9}, "La2": {"Vzz_1e21_V_per_m2": 7.91, "asymmetry": 0.13, "isotope": "139La", "quadrupole_coupling_size_MHz": 39.4, "highest_NQR_line_MHz": 8.43}, "La3": {"Vzz_1e21_V_per_m2": -9.82, "asymmetry": 0.12, "isotope": "139La", "quadrupole_coupling_size_MHz": 48.9, "highest_NQR_line_MHz": 10.5}, "Ru": {"Vzz_1e21_V_per_m2": -11.9, "asymmetry": 0.7, "isotope": "101Ru", "quadrupole_coupling_size_MHz": 132, "highest_NQR_line_MHz": 36.8}, "Al": {"Vzz_1e21_V_per_m2": 1.08, "asymmetry": 0.67, "Vzz_axis": "at 84° to its shortest bond (to Al)", "isotope": "27Al", "quadrupole_coupling_size_MHz": 3.83, "highest_NQR_line_MHz": 1.07}}}, "structure": {"cell": {"a": 5.498, "b": 6.457, "c": 9.6, "alpha": 108.91, "beta": 90.11, "gamma": 115.07}, "sites": [["La", "2i", 0.1181, 0.2369, 0.2529], ["La", "2i", 0.1468, 0.2928, 0.6374], ["La", "2i", 0.3723, 0.7458, 0.0737], ["Ru", "2i", 0.0999, 0.197, 0.9339], ["Al", "2i", 0.413, 0.8264, 0.5595]], "relaxed_in": "r²SCAN", "starting_structure": "a calculated one from the Alexandria database"}, "ground_state": {"method": "r²SCAN", "program": "dft", "energy_above_hull_meV_per_atom": 89, "magnetic_order": "none"}, "notes_on_the_results": {"notes": ["By Löwdin's projections, Al's p orbital along the axis of Vzz holds 0.75 electrons, and the two across it 0.76 each on average. These counts move charge from anions to cations, so they compare only between sites with like neighbours, and to about 0.03 electron. In our tests an imbalance of under 0.2 electron followed the gradient poorly."]}, "run_times": {"this_property": ["r²SCAN single point with electric field gradients, 2 runs (10 atoms): 55 s (720 k-points) and 98 s (1,456 k-points) on 16 vCPUs (Intel Xeon).", "r²SCAN single point (10 atoms, 336 k-points): 53 s on 16 vCPUs (Intel Xeon).", "Together these used 55 vCPU-minutes."]}}